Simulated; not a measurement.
{"formula": "Pd12Cu6Sn", "space_group": "R-3", "property": "electric field gradients and quadrupole couplings", "method": {"name": "r²SCAN", "program": "our DFT code", "known_error": "In our tests on 74 crystals, 83 quadrupole couplings of various elements lay typically 10% from the measured ones, and within 25% four times in five, though small ones can be far off."}, "notes": ["The gradients are for atoms at rest. Vzz is the tensor's principal value of largest size. A coupling is the size of eQVzz/h, for the isotope's tabulated quadrupole moment Q (Stone, IAEA, INDC(NDS)-0833, 2021). A site's number counts its element's sites in the structure's order.", "Spin–orbit coupling is left out, which can move the gradients at and beside Sn. In our tests it moved some heavy elements' by next to nothing, and Bi's in Bi₂Se₃ by over half."], "caution": "Some of these results are doubtful; see the notes after them.", "values": {"sites": {"Pd1": {"Vzz_1e21_V_per_m2": -3.26, "asymmetry": 0.79, "isotope": "105Pd", "quadrupole_coupling_size_MHz": 52.0, "highest_NQR_line_MHz": 14.2}, "Pd2": {"Vzz_1e21_V_per_m2": 2.5, "asymmetry": 0.84, "isotope": "105Pd", "quadrupole_coupling_size_MHz": 39.9, "highest_NQR_line_MHz": 10.8}, "Cu": {"Vzz_1e21_V_per_m2": 0.75, "asymmetry": 0.75, "Vzz_axis": "at 38° to its shortest bond (to Pd)", "isotope": "63Cu", "quadrupole_coupling_size_MHz": 3.96, "highest_NQR_line_MHz": 2.16}, "Sn": {"Vzz_1e21_V_per_m2": 0.6, "asymmetry": 0.0}}}, "structure": {"cell": {"a": 11.825, "c": 6.676}, "sites": [["Pd", "18f", 0.0128, 0.1421, 0.6628], ["Pd", "18f", 0.065, 0.5596, 0.6716], ["Cu", "18f", 0.0339, 0.2804, 0.3295], ["Sn", "3a", 0, 0, 0]], "relaxed_in": "r²SCAN", "starting_structure": "a calculated one from the Alexandria database"}, "ground_state": {"method": "r²SCAN", "program": "our DFT code", "energy_above_hull_meV_per_atom": 31, "magnetic_order": "none"}, "notes_on_the_results": {"notes": ["By Löwdin's projections, Cu's d orbitals hold 9.78 electrons, and dxy + dx²−y² − (dxz + dyz)/2 − dz² is +0.01, with z along the axis of Vzz. These counts move charge from anions to cations, so they compare only between sites with like neighbours, and to about 0.03 electron. A positive imbalance makes Vzz more positive, but uneven p orbitals, which aren't counted, often outweigh it.", "The gradient at Pd1 and Pd2 is what is left of large parts that cancel. In our repeats of gradients over 0.3 × 10²¹ V/m² that passed our other checks, our DFT code's and VASP's sizes differed by over a quarter at 3 of 36 sites of Pd and 12 of 55 of Pt.", "At Pd1, Pd2 and Sn, a coarser mesh of k-points may change the gradient by up to a quarter, or by 0.04 × 10²¹ V/m² where it is small.", "Where the asymmetry is near 1, Vzz's sign and axis say little."]}, "run_times": {"this_property": ["Our DFT code, r²SCAN single point with electric field gradients, 2 runs (19 atoms): 28 s (392 k-points) and 56 s (756 k-points) on 16 vCPUs (Intel Xeon).", "Our DFT code, r²SCAN single point (19 atoms, 392 k-points): 47 s on 16 vCPUs (Intel Xeon).", "Together these used 35 vCPU-minutes."]}}